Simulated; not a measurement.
{"formula": "SrAl2O4", "space_group": "P2_1", "property": "Seebeck coefficient against doping and temperature", "of": {"carriers": "electrons"}, "method": {"name": "Boltzmann equation at a constant relaxation time, on HSE06's bands with spin–orbit coupling, as our own script fitted them to its levels and r²SCAN's", "program": "The DFT code and BoltzTraP2 26.3.1", "known_error": "In our only tests with gaps over 1 eV in r²SCAN, on three oxides and TiCoSb, whose gaps reach 2.2 eV, it fell short of all 14 measured coefficients, typically by a third. Our checks add no k-points between the lines that a note describes, so a value can occasionally be off by several times what they show, above all where many bands cross near an edge, as in a supercell."}, "notes": ["Each mass is that of one parabolic band with as many electrons and the same conductivity or Seebeck coefficient.", "The values without an axis are for grains of all orientations side by side. In so low a symmetry the axes are the conductivity's principal ones, which are found anew at each doping and temperature.", "While one sign of carrier conducts, the coefficient depends on how the relaxation time changes with energy, and not on its length. The second set of values has scattering in proportion to the density of states, which in doped crystals missed measurements by more, nearly always falling short, and sometimes had the wrong sign.", "The highest power factor is sought among the dopings of 10¹⁷ to 10²¹ per cm³ that give the coefficient the carriers' own sign, and leave the Fermi level within 0.5 eV of the gap.", "Doping only moves the Fermi level in the static crystal's bands, which is crude at 10²¹ per cm³. Phonon drag and polarons are left out, and whether the crystal can be so doped or so heated isn't calculated.", "The remaining notes are on the crystal's structure and ground state.", "The gap in r²SCAN is typically 20 to 30% too narrow, by our tests."], "values": {"net_doping_per_cm3": [1e+18, 1e+19, 1e+20, 1e+21], "seebeck_coefficient_microvolt_per_K": {"300 K": [-384, -195, -59, null], "600 K": [-474, -279, -110, null], "900 K": [-528, -331, -150, null]}, "seebeck_coefficient_with_scattering_by_density_of_states_microvolt_per_K": {"300 K": [-341, -156, -38, null], "600 K": [-428, -235, -76, null], "900 K": [-479, -284, -109, null]}, "seebeck_coefficient_by_axis_microvolt_per_K": {"best conducting": {"300 K": [null, null, -60, null], "600 K": [null, null, -110, null], "900 K": [-528, -331, -150, null]}, "second": {"300 K": [-385, null, -59, null], "600 K": [-474, -279, -110, null], "900 K": [-528, -331, -150, null]}, "third": {"300 K": [-384, -195, -59, null], "600 K": [-474, -279, -110, null], "900 K": [-527, -331, -150, null]}}, "conductivity_over_relaxation_time_1e18_per_ohm_m_s": {"300 K": [0.065, null, 6.2, null], "600 K": [0.063, 0.63, 6.1, null], "900 K": [0.062, 0.62, 6.0, null]}, "conductivity_over_relaxation_time_by_axis_1e18_per_ohm_m_s": {"best conducting": {"300 K": [null, null, 6.4, null], "600 K": [null, null, 6.3, null], "900 K": [0.063, 0.63, 6.2, null]}, "second": {"300 K": [0.066, null, 6.3, null], "600 K": [0.065, 0.64, 6.2, null], "900 K": [0.063, 0.63, 6.1, null]}, "third": {"300 K": [0.062, 0.62, 6.0, null], "600 K": [0.061, 0.61, 5.9, null], "900 K": [0.059, 0.59, 5.7, null]}}, "fermi_level_above_the_conduction_band_bottom_eV": {"300 K": [-0.05, 0.02, 0.18, null], "600 K": [-0.15, -0.03, 0.16, null], "900 K": [-0.28, -0.1, 0.14, null]}, "conductivity_mass_in_electron_masses": {"300 K": [0.43, null, 0.45, null], "600 K": [0.44, 0.45, 0.46, null], "900 K": [0.45, 0.46, 0.47, null]}, "seebeck_mass_in_electron_masses": {"300 K": [0.43, 0.43, 0.43, null], "600 K": [0.43, 0.43, 0.44, null], "900 K": [0.43, 0.43, 0.44, null]}, "highest_power_factor_over_relaxation_time_1e10_W_per_m_K2_s": {"300 K": null, "600 K": 7.6, "900 K": 14}, "doping_at_that_power_factor_per_cm3": {"300 K": null, "600 K": 7e+19, "900 K": 1e+20}, "seebeck_coefficient_at_that_power_factor_microvolt_per_K": {"300 K": null, "600 K": -132, "900 K": -135}, "gap_of_these_bands_eV": 5.95}, "structure": {"cell": {"a": 5.163, "b": 8.809, "c": 8.446, "beta": 93.5}, "sites": [["Sr", "2a", 0.1991, 0, 0.0302], ["Sr", "2a", 0.2515, 0.993, 0.4898], ["Al", "2a", 0.2001, 0.3229, 0.3199], ["Al", "2a", 0.2224, 0.3247, 0.7081], ["Al", "2a", 0.2711, 0.6547, 0.2001], ["Al", "2a", 0.2882, 0.6619, 0.8099], ["O", "2a", 0.0626, 0.1983, 0.8284], ["O", "2a", 0.0977, 0.8275, 0.7941], ["O", "2a", 0.1015, 0.5092, 0.7323], ["O", "2a", 0.1182, 0.275, 0.513], ["O", "2a", 0.344, 0.5027, 0.3283], ["O", "2a", 0.3537, 0.6064, 0.0082], ["O", "2a", 0.4085, 0.1769, 0.2686], ["O", "2a", 0.4367, 0.8218, 0.264]], "relaxed_in": "r²SCAN", "starting_structure": "a measured one from the Crystallography Open Database"}, "ground_state": {"method": "r²SCAN", "program": "dft", "energy_above_hull_meV_per_atom": 0, "magnetic_order": "none"}, "notes_on_the_results": {"notes": ["The bands are r²SCAN's, corrected by a fit to HSE06's own levels at 37 k-points. Near the edges the fit misses a point that is left out of it by about 1 meV, on average.", "The bands have a gap of 5.95 eV, against a gap of 4.92 eV in r²SCAN with spin–orbit coupling.", "Within 0.3 eV of their bottom, the conduction bands have minima at Γ (one valley).", "The sums count the calculated bands' states within 1.2 eV of the band edges, with BoltzTraP2's limit on the Fermi function's argument (fd._FD_XMAX) set to 60. For the second set, our script finds the mean squared velocity at each energy in bins of 0.005 meV, on up to eight randomly shifted k-meshes.", "BoltzTraP2 interpolated the bands from 380 k-points that symmetry leaves distinct, and misses further points near the edges by about 1 meV. The crystal's lattice planes lie up to 8.8 Å apart, so each k-point near a band edge was put on a line of 12 across the zone, at right angles to those planes. As a check, the sums were repeated with lines of half as many, and with a Fourier series that is smoother from one line to the next, each time with other random shifts. That changes the given tables of Seebeck coefficients and conductivities by 5% or less, with a coefficient's size taken as at least 86 μV/K and at most 500. Any that it changes by over 5%, or doesn't give, is null, as is an axis's coefficient wherever its conductivity is. So is any mass or power factor that rests on one, or itself changes by over 10%, or whose best doping isn't settled.", "A Seebeck coefficient is also null where the Fermi level would lie over 0.5 eV beyond the gap, which wasn't calculated."]}, "run_times": {"this_property": ["r²SCAN+SOC single point with band energies, 7 runs (28 atoms, 24 k-points): from 88 s (bands at 7 k-points) to 12 min (bands at 87 k-points) on 16 vCPUs, summing to 38 min.", "Gaussian-process model of a hybrid's correction to the bands, 3 runs: 1 to 2 s each on 4 vCPUs (AMD EPYC), summing to 4 s.", "HSE06+SOC single point with band energies, 3 runs (28 atoms, 12 k-points, light settings): from 11 min (bands at 9 k-points) to 16 min (bands at 12 k-points) on 32 vCPUs (AMD EPYC), summing to 40 min.", "BoltzTraP2, band interpolation and Boltzmann transport, 3 runs (28 atoms, 42 bands): from 38 s to 68 s (both of those: 380 irreducible k-points) on 4 vCPUs (AMD EPYC), summing to 2.6 min.", "BoltzTraP2, band interpolation and search for valleys (28 atoms, 42 bands, 124 irreducible k-points): 3 s on 4 vCPUs (AMD EPYC).", "Together these used 32 vCPU-hours."]}}